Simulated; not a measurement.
{"formula": "Ag6AuGa", "space_group": "P4/mmm", "property": "electric field gradients and quadrupole couplings", "method": {"name": "r²SCAN", "program": "dft", "known_error": "These runs use's own PAW data, which differ from the ground state's."}, "notes": ["The gradients are for atoms at rest. Vzz is the tensor's principal value of largest size. A coupling is the size of eQVzz/h, for the isotope's tabulated quadrupole moment Q (Stone, IAEA, INDC(NDS)-0833, 2021). A site's number counts its element's sites in the structure's order.", "Spin–orbit coupling is left out, which can move the gradients at and beside Au. In our tests it moved some heavy elements' by next to nothing, and Bi's in Bi₂Se₃ by over half."], "caution": "Some of these results are doubtful; see the notes after them.", "structure": {"cell": {"a": 5.838, "c": 4.024}, "sites": [["Ag", "2e", 0, 0.5, 0.5], ["Ag", "4j", 0.2531, 0.2531, 0], ["Au", "1b", 0, 0, 0.5], ["Ga", "1d", 0.5, 0.5, 0.5]], "relaxed_in": "r²SCAN", "starting_structure": "a calculated one from the Alexandria database"}, "values": {"sites": {"Ag1": {"Vzz_1e21_V_per_m2": 2.41, "asymmetry": 0.37}, "Ag2": {"Vzz_1e21_V_per_m2": -1.01, "asymmetry": 0.35}, "Au": {"Vzz_1e21_V_per_m2": 0.81, "asymmetry": 0.0, "Vzz_axis": "along c", "isotope": "197Au", "quadrupole_coupling_size_MHz": 10.7, "highest_NQR_line_MHz": 5.37}, "Ga": {"Vzz_1e21_V_per_m2": null}}}, "ground_state": {"method": "r²SCAN", "program": "dft", "energy_above_hull_meV_per_atom": 39, "magnetic_order": "none"}, "notes_on_the_results": {"notes": ["In 10²¹ V/m², Vzz comes out as +0.41 (asymmetry 0.00) at Ga. That isn't given as a value, since it changes much with the k-points.", "At Au, a coarser mesh of k-points changes the gradient by 6%.", "By Löwdin's projections in the DFT code, Au's d orbitals hold 9.81 electrons, and dxy + dx²−y² − (dxz + dyz)/2 − dz² is 0.00, with z along the axis of Vzz. These counts move charge from anions to cations, so they compare only between sites with like neighbours, and to about 0.03 electron. A positive imbalance makes Vzz more positive, but uneven p orbitals, which aren't counted, often outweigh it.", "The gradient at Au is less sure than the known error says. Those of linear gold(I) were 11 to 38% too small, and those of square-planar gold(III) up to 1.9 mm/s off, most of all where the measured one is near zero.", "At Ag1 and Ag2, a coarser mesh of k-points may change the gradient by up to a quarter, or by 0.04 × 10²¹ V/m² where it is small."]}, "run_times": {"this_property": ["r²SCAN single point with electric field gradients (8 atoms, 2,744 k-points): 2.2 min on 4 vCPUs (Intel Xeon).", "r²SCAN single point with electric field gradients on a coarser k-mesh as a check (8 atoms, 1,408 k-points): 62 s on 4 vCPUs (Intel Xeon).", "r²SCAN single point (8 atoms, 648 k-points): 30 s on 4 vCPUs (AMD EPYC).", "Together these used 15 vCPU-minutes."]}}